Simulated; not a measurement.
{"property": "how strain changes a hop's barrier", "host": "monoclinic ZrO2", "formula": "ZrO2", "defect": "an interstitial Fe", "symbol": "Fe_i", "method": "Plane-wave PAW DFT in our DFT code, in a supercell of 144 sites with one k-point away from Γ, Gaussian smearing of 0.01 eV and no symmetry, at 0 K and without vibrations, dispersion or spin–orbit coupling. The starts are the lowest form and the highest saddle of the lowest path for long-range travel that a search with elastic bands had found in r²SCAN, without strain and with an older build. r²SCAN relaxed the atoms to 0.005 eV/Å without strain, and to 0.01 at each strain of the series. The saddle, to twice those forces, came from a minimum-mode search that tested its curvature and order once but not its ends, and was mostly followed by relaxations across that mode and our own Newton steps along it. HSE06 and PBEsol each moved the atoms again, without strain. Each method has its own lattice and elastic constants, and its cutoff's middle is 570 eV in r²SCAN, 510 eV in HSE06 and 510 eV in PBEsol. Each relaxed cell was searched for lower electronic states, with an open shell's net spin held. A strained one starts from the unstrained structure and magnetic order, so another form may come lower under strain. Dipoles come from the stress less the perfect supercell's, averaged over the defect's own symmetry.", "known_error": "This kind missed its check against measurements. The main methods missed five measured migration volumes, all small, by 93% of their mean size on average. Only one was in a host with a gap, germanium, where r²SCAN has the right sign but over twice the size. No saddle's anisotropy was checked. A migration volume can depend on the supercell's size, mostly in oxides and Ge. In r²SCAN a larger supercell changed 13 of 77 migration volumes by over 10% and 0.5 Å³, with a median of 19% among those. Ten of them were among the 32 in oxides, and two among the five in Ge.", "definitions": "Strain and stress are positive in tension. The conventional cell's a lies along x and its b in the plane of x and y, and tensors are listed as xx, yy, zz, yz, xz and xy. The elastic dipole is minus the formation energy's slope in the strain, with the atoms' chemical potentials fixed. The relaxation volume is that energy's slope in the pressure, where 1 Å³ is 6.24 meV/GPa. It's the crystal's change of volume at a fixed number of sites. An atom's listed neighbours are only its nearest, and may leave out bonds that are over about a tenth longer. The barrier is the saddle's energy over the lowest form's, which needn't lie beside it, and leaves out the defect's formation. The migration dipole is the saddle's less the mean over the lowest form's orientations, and a positive migration volume means that pressure raises the barrier. Under biaxial strain the crystal is a film on the named plane with a free face, and under uniaxial stress a bar along the named direction with free sides, both by linear elasticity.", "notes": ["This charge needn't be the stable one at a given Fermi level.", "Without strain, one such path runs only within one plane, or any equivalent one, and the search found none as low that spreads further.", "All the methods share a supercell and k-point that needn't have the host's symmetry. Where an unpaired electron has nearly equal orbitals to choose from, that can pick one or turn the dipole.", "In r²SCAN a first series tipped the lowest form into a form that is 0.01 eV lower even without strain, and all its values are for that form."], "host_crystal": {"space_group": "P2_1/c", "a_b_c_Å": {"r²SCAN": [5.153, 5.225, 5.33], "HSE06": [5.15, 5.197, 5.323], "PBEsol": [5.128, 5.211, 5.296]}, "β_in_r²SCAN_degrees": 99.4, "volume_per_atom_Å3": {"r²SCAN": 11.8, "HSE06": 11.71, "PBEsol": 11.63}, "bulk_modulus_GPa": {"r²SCAN": 176, "HSE06": 203, "PBEsol": 170}, "elastic_constants_in_r²SCAN_GPa": {"C11": 320, "C12": 175, "C13": 88, "C15": 48, "C22": 399, "C23": 166, "C25": -6, "C33": 248, "C35": 9, "C44": 86, "C46": -10, "C55": 89, "C66": 130}, "band_gap_eV": {"r²SCAN": 4.15, "HSE06": 5.3, "PBEsol": 3.59}, "gap_under_pressure_meV_per_GPa": {"r²SCAN": 0.8, "HSE06": -3.6, "PBEsol": 6.0}}, "lowest_form": {"charge": 0, "net_spin_μB": 2, "structure_in_r²SCAN": {"point_group_within_0.04_Å": "1", "in_words": "One Fe lies between the sites, with 3 O at 1.91 to 2.03 Å, 1 O at 2.22 Å and 3 Zr at 2.61 to 2.74 Å. The largest moments, in μB, are 2.32 on Fe.", "nearest_atoms_Å": ["Fe 0.00 0.00 0.00", "O 0.89 1.31 -1.06", "O -1.49 -0.89 0.89", "O 1.41 -1.46 -0.17", "O -1.01 -0.98 -1.71", "Zr -0.92 0.64 2.36", "Zr -0.42 -2.58 -0.35", "Zr -2.63 0.21 -0.75"]}, "Bader_charges_and_volumes_in_r²SCAN": "Fe +0.65 e and 10.5 Å³; the perfect host's O -1.34 e and 12.7 Å³; the perfect host's Zr +2.69 e and 10.0 Å³", "elastic_dipole_eV": {"r²SCAN": [8.4, 12.0, 6.1, 2.7, -3.5, -3.4], "HSE06": [7.8, 9.8, 7.6, 1.4, -5.3, -3.8], "PBEsol": [6.2, 8.2, 5.6, 1.5, -4.6, -2.9]}, "relaxation_volume_Å3": {"r²SCAN": 7.5, "HSE06": 7.1, "PBEsol": 7.0}}, "saddle": {"charge": 0, "net_spin_μB": 2, "structure_in_r²SCAN": {"point_group_within_0.04_Å": "1", "in_words": "One Fe lies between the sites, with 4 O at 1.86 to 2.09 Å and 3 Zr at 2.40 to 2.48 Å. The host's other largest moves are O by 0.31 Å. The largest moments, in μB, are 2.09 on Fe.", "nearest_atoms_Å": ["Fe 0.00 0.00 0.00", "O -0.96 0.68 -1.44", "O 1.81 0.35 0.28", "O -1.37 -0.42 1.38", "O -0.34 -2.04 -0.31", "Zr 0.43 -1.56 1.76", "Zr 0.92 1.86 -1.23", "Zr -2.17 -1.00 -0.65"]}, "Bader_charges_and_volumes_in_r²SCAN": "Fe +0.69 e and 10.7 Å³", "elastic_dipole_eV": {"r²SCAN": [18.0, 21.2, 14.7, -7.7, 2.3, 3.4], "HSE06": [18.8, 22.2, 15.8, -8.5, 1.6, 4.1], "PBEsol": [16.6, 19.7, 14.1, -7.1, 2.8, 3.3]}, "relaxation_volume_Å3": {"r²SCAN": 14.2, "HSE06": 13.8, "PBEsol": 13.6}}, "hop": {"largest_moves_between_its_ends": "Fe by (-0.4, 2.1, 2.6) Å", "barrier_eV": {"r²SCAN": 2.21, "HSE06": 2.37, "PBEsol": 2.22}, "migration_dipole_eV": {"r²SCAN": [9.6, 9.2, 8.6, -7.7, 5.8, 3.4], "HSE06": [11.0, 12.5, 8.2, -8.5, 6.9, 4.1], "PBEsol": [10.4, 11.5, 8.5, -7.1, 7.4, 3.3]}, "migration_volume_Å3": {"r²SCAN": 6.7, "HSE06": 6.8, "PBEsol": 6.6}, "slopes_of_the_barrier": {"meV_per_%_of_biaxial_strain": {"(0 0 1)": {"r²SCAN": -79, "HSE06": -128, "PBEsol": -112}}, "meV_per_%_of_strain_under_uniaxial_stress": {"[1 0 0]": {"r²SCAN": -20, "HSE06": -14, "PBEsol": -9}}}, "classical_rates_with_an_assumed_prefactor_of_1e13_per_s": {"at_400_°C": {"log10_of_hops_per_s": {"r²SCAN": -3.5, "HSE06": -4.7, "PBEsol": -3.6}, "factor_at_1_GPa_of_pressure": {"r²SCAN": 0.48, "HSE06": 0.48, "PBEsol": 0.49}, "range_of_the_methods_in_decades": 1.2}}}, "agreement_of_the_methods": "Each of the defect's volumes and slopes has 3 methods. Of the 5 that aren't close to zero, they agree on every sign, and their range is a median 6% of the largest size. A repeat with r²SCAN in VASP gave no value of the migration volume. Its relaxation didn't finish.", "series_in_r²SCAN": {"hydrostatic_pressure": {"volume_change_%": [-1.5, 0.0, 1.5], "pressure_GPa": [2.44, 0.0, -2.84], "lowest_form": {"change_in_formation_energy_meV": [128, 0, -123], "mean_distance_from_Fe_to_its_3_nearest_O_Å": [1.955, 1.961, 1.968]}, "saddle": {"change_in_formation_energy_meV": [232, 0, -240], "mean_distance_from_Fe_to_its_3_nearest_O_Å": [1.907, 1.904, 1.905]}, "barrier_eV": [2.309, 2.205, 2.089]}, "biaxial_strain_on_(0 0 1)": {"strain_%": [-2.0, -1.0, 0.0, 1.0, 2.0], "stress_GPa": [-7.99, -4.03, 0.0, 3.92, 7.67], "volume_change_per_unit_strain": 0.99, "lowest_form": {"change_in_formation_energy_meV": [223, 118, 0, -154, -306], "mean_distance_from_Fe_to_its_3_nearest_O_Å": [2.002, 2.003, 1.961, 1.964, 1.97]}, "saddle": {"change_in_formation_energy_meV": [486, 237, 0, -235, -471], "mean_distance_from_Fe_to_its_3_nearest_O_Å": [1.888, 1.896, 1.904, 1.911, 1.919]}, "barrier_eV": [2.468, 2.325, 2.205, 2.125, 2.041]}, "uniaxial_stress_along_[1 0 0]": {"strain_%": [-1.0, 0.0, 1.0], "stress_GPa": [-2.08, 0.0, 2.22], "volume_change_per_unit_strain": 0.52, "lowest_form": {"change_in_formation_energy_meV": [51, 0, -49], "mean_distance_from_Fe_to_its_3_nearest_O_Å": [1.956, 1.961, 1.966]}, "saddle": {"change_in_formation_energy_meV": [66, 0, -73], "mean_distance_from_Fe_to_its_3_nearest_O_Å": [1.907, 1.904, 1.903]}, "barrier_eV": [2.221, 2.205, 2.181]}}, "run_times": ["r²SCAN relaxation and search for lower states of the perfect supercell, in our DFT code (144 atoms): 147 s on 8 vCPUs (AMD EPYC).", "r²SCAN relaxation and search for lower states, in our DFT code, 3 runs (145 atoms): 341 to 913 s each on 8 vCPUs (AMD EPYC, Intel Xeon).", "r²SCAN relaxations and searches for lower states under strain of the perfect supercell, in our DFT code, 3 runs (144 atoms): 333 to 593 s each on 8 vCPUs (AMD EPYC).", "r²SCAN relaxations and searches for lower states under strain, in our DFT code, 2 runs (145 atoms): 3,809 to 3,816 s each on 8 vCPUs (AMD EPYC, Intel Xeon).", "r²SCAN saddle search and search for lower states, in our DFT code (145 atoms): 3,338 s on 8 vCPUs (AMD EPYC).", "r²SCAN saddle searches and searches for lower states under strain, in our DFT code (145 atoms): 12,856 s on 8 vCPUs (Intel Xeon).", "HSE06 relaxation and search for lower states of the perfect supercell, in our DFT code (144 atoms): 37 s on one H200.", "HSE06 relaxation and search for lower states, in our DFT code (145 atoms): 58 s on one H100.", "HSE06 saddle search and search for lower states, in our DFT code (145 atoms): 76 s on one H100.", "PBEsol relaxation and search for lower states of the perfect supercell, in our DFT code (144 atoms): 89 s on 8 vCPUs (AMD EPYC).", "PBEsol relaxation and search for lower states, in our DFT code (145 atoms): 337 s on 8 vCPUs (AMD EPYC 9755).", "PBEsol saddle search and search for lower states, in our DFT code (145 atoms): 606 s on 8 vCPUs (AMD EPYC 9755)."]}